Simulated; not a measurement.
{"formula": "C9H15GdO12", "space_group": "Cc", "property": "core-level binding energy in X-ray photoemission", "of": {"line": "C 1s"}, "method": {"name": "HSE06 without the valence electrons' spin–orbit coupling, with a core electron taken out of one atom in a supercell of 148 atoms, and the valence electrons relaxed (ΔSCF)", "program": "dft", "known_error": "In our tests without moments, this calculation in HSE06 missed 25 measured lines of B to Ti by 0.45 eV on average, mostly on the low side."}, "notes": ["The spins were started in the crystal's ferromagnetic order.", "The hole leaves the supercell charged. The DFT code adds 0.63 eV for its periodic images, with the electrons' permittivity of 2.5 to 3.4 that it gives in PBEsol.", "Counted from the valence band's top, an energy tells as much of that top as of the atom's charge, and a spectrum that is counted from the Fermi level would lie higher.", "The sites of C are numbered as the structure lists them, and a value without a site is the mean over its atoms.", "The energies are the calculation's own, with no measured line to set their scale. In the supercell, the DFT code's search for a lower state of the electrons was off. Satellites, vibrations and surfaces are left out.", "The remaining notes are on the crystal's structure and ground state.", "The gap in r²SCAN+rVV10 is typically 20 to 30% too narrow, by our tests.", "r²SCAN+rVV10 can choose the wrong magnetic order, or give one to a crystal that really has none."], "caution": "The crystal's structure or ground state is in some doubt; see the notes after the results.", "structure": {"cell": {"a": 11.049, "b": 17.7, "c": 7.022, "beta": 117.61}, "sites": [["Gd", "4a", 0.0006, 0.1679, -0.0012], ["H", "4a", 0.03, 0.0618, 0.3619], ["H", "4a", 0.1278, 0.2261, 0.723], ["H", "4a", 0.1552, 0.138, 0.7609], ["H", "4a", 0.1966, 0.1352, 0.47], ["H", "4a", 0.2385, 0.4914, 0.2981], ["H", "4a", 0.2423, 0.2168, 0.4515], ["H", "4a", 0.2824, 0.2481, 0.0891], ["H", "4a", 0.3543, 0.3985, 0.0473], ["H", "4a", 0.3435, 0.2913, 0.7369], ["H", "4a", 0.3795, 0.1103, 0.856], ["H", "4a", 0.3751, 0.4137, 0.7296], ["H", "4a", 0.3865, 0.1315, 0.356], ["H", "4a", 0.4295, 0.2208, 0.1396], ["H", "4a", 0.4355, 0.4695, 0.1838], ["H", "4a", 0.4628, 0.2323, 0.8178], ["C", "4a", 0.0667, 0.4407, 0.5834], ["C", "4a", 0.0699, 0.4227, 0.0885], ["C", "4a", 0.1346, 0.4917, 0.1693], ["C", "4a", 0.1347, 0.3661, 0.6564], ["C", "4a", 0.1471, 0.3504, 0.1778], ["C", "4a", 0.2224, 0.0091, 0.1615], ["C", "4a", 0.3663, 0.0104, 0.3394], ["C", "4a", 0.4325, 0.0577, 0.9208], ["C", "4a", 0.4361, 0.0781, 0.4219], ["O", "4a", 0.0647, 0.3071, 0.5792], ["O", "4a", 0.1003, 0.2911, 0.0678], ["O", "4a", 0.1528, 0.1853, 0.8306], ["O", "4a", 0.1638, 0.0706, 0.0864], ["O", "4a", 0.1673, 0.0551, 0.5944], ["O", "4a", 0.1696, 0.1802, 0.3795], ["O", "4a", 0.2548, 0.3532, 0.354], ["O", "4a", 0.2605, 0.364, 0.7905], ["O", "4a", 0.3786, 0.253, 0.19], ["O", "4a", 0.3968, 0.2587, 0.6889], ["O", "4a", 0.4211, 0.4153, 0.1903], ["O", "4a", 0.4543, 0.4306, 0.7126]], "relaxed_in": "r²SCAN+rVV10", "starting_structure": "a measured one from the Crystallography Open Database"}, "values": {"binding_energy_from_the_valence_band_top_eV": 283.21, "binding_energy_from_the_valence_band_top_by_site_eV": {"C1": 282.12, "C2": 282.04, "C3": 281.97, "C4": 285.73, "C5": 285.56, "C6": 285.65, "C7": 282.08, "C8": 281.9, "C9": 281.87}, "counted_from": "the valence band's top"}, "ground_state": {"method": "r²SCAN+rVV10", "program": "dft", "energy_above_hull_meV_per_atom": 69, "magnetic_order": "ferromagnetic", "kind_of_order_is_decided_in_this_method": false}, "notes_on_the_results": {"notes": ["The same calculation in plain r²SCAN gives a mean of 283.93 eV. Part of that difference is the core's own, and alike in all of the element's crystals.", "The remaining notes are on the crystal's structure and ground state.", "The magnetic order is undecided, since the lowest states are too close to rank with confidence."]}, "run_times": {"this_property": ["HSE06 single point (74 atoms, 10 k-points, spin-polarised): 2.1 min on 16 vCPUs (Intel Xeon).", "PBEsol DFPT permittivity and Born charges with their ground state (74 atoms, 16 k-points, further k-points of its own for the field's response, spin-polarised): 3.0 min on 16 vCPUs (Intel Xeon).", "pydefect, image-charge correction: 2 s on 4 vCPUs (AMD EPYC).", "HSE06 ΔSCF core-level binding energy from a ground state and a core-hole run, 9 runs (148 atoms, 5 k-points, spin-polarised): 37 to 91 min each on 32 vCPUs, summing to 7.1 h.", "r²SCAN+rVV10 single point (74 atoms, 10 k-points, spin-polarised): 32 s on 16 vCPUs (Intel Xeon).", "r²SCAN single point (74 atoms, 10 k-points, spin-polarised): 18 s on 16 vCPUs (Intel Xeon).", "r²SCAN ΔSCF core-level binding energy from a ground state and a core-hole run, 9 runs (148 atoms, 5 k-points, spin-polarised): 4.8 to 9.4 min each on 16 vCPUs (Intel Xeon), summing to 57 min.", "Together these used 244 vCPU-hours."]}}